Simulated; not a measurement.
{"formula": "FeRuSb6", "space_group": "C2/m", "property": "orbital make-up of the electronic states", "method": {"name": "r²SCAN+rVV10, with Löwdin's projections of the states", "program": "our DFT code", "known_error": "In our tests on 61 crystals, our DFT code and VASP agreed within 0.05 eV on a centre and 1 point on a share nine times in ten, but another choice of orbitals often changes a share by 10 to 60% of itself, and typically moves a centre by 0.1 eV, or by 0.3 for an early metal's d and 0.7 for a metal's p."}, "notes": ["Our DFT code projects the states on free atoms' orbitals, made orthogonal by Löwdin's method, and our own script averages over energy, so counts and shares are approximate.", "A shell's centre is the mean energy of the middle 80% of its filled states, over all its element's atoms, and its marks are the means around their 10% and 90% points. Its count includes its share of the bonds, so a formally empty shell has one too.", "Energies are from the Fermi level, and states are counted down to −12 eV, or −17 for Sb 5s and Sb 5p. A shell may have gaps between its marks, so its centre is a mean and needn't be a level. Weight in a distant band can pull a mark far out, and the centre too.", "Densities of states are of both spins, and are converged to about 5%, except beside narrow peaks and in dips. Those at the Fermi level are averaged over about 0.1 eV, so beside a steep edge they take in its tail.", "The rest of the states lies in shells that aren't named, such as most elements' outer s, or in no orbital, as between the atoms. Most metals' empty p shells aren't projected on, so their neighbours' counts and shares take in part of that weight.", "These states are calculated without spin–orbit coupling, which would split Sb 5p.", "The remaining notes are on the crystal's structure and ground state.", "r²SCAN puts the magnetic metals Cr, Fe and Co too low in energy beside many of their compounds, so one that has been made can seem unstable, most of all where that element is among its competing phases.", "r²SCAN+rVV10 can give a metal moments that are too large, or that the real one lacks, and can choose the wrong order."], "caution": "The crystal's structure or ground state is in some doubt; see the notes after the results.", "structure": {"cell": {"a": 13.129, "b": 9.268, "c": 9.286, "beta": 135.12}, "sites": [["Fe", "4e", 0.25, 0.25, 0], ["Ru", "4f", 0.25, 0.25, 0.5], ["Sb", "4i", 0.1661, 0, 0.3203], ["Sb", "4i", 0.1588, 0, 0.0036], ["Sb", "8j", -0.0004, 0.3448, 0.8382], ["Sb", "8j", 0.1558, 0.1612, 0.6546]], "relaxed_in": "r²SCAN+rVV10", "starting_structure": "a calculated one from the Alexandria database"}, "values": {"filled_shells": {"Fe 3d": {"electrons_per_atom": 6.7, "centre_eV": -2.47, "lower_mark_eV": -4.0, "upper_mark_eV": -0.7}, "Ru 4d": {"electrons_per_atom": 7.6, "centre_eV": -2.0, "lower_mark_eV": -4.6, "upper_mark_eV": -0.6}, "Sb 5s": {"electrons_per_atom": 1.7, "centre_eV": -9.11, "lower_mark_eV": -11.3, "upper_mark_eV": -4.9}, "Sb 5p": {"electrons_per_atom": 3.3, "centre_eV": -2.82, "lower_mark_eV": -6.8, "upper_mark_eV": -0.6}}, "states_at_the_fermi_level_per_eV_per_atom": 0.18, "mean_states_per_eV_per_atom_in_ranges_from_the_fermi_level": {"−1.5 to 0 eV": 0.9, "−0.3 to 0 eV": 0.55, "0 to 0.3 eV": 0.14, "0 to 1.5 eV": 0.32}, "shares_at_the_fermi_level_percent": {"Sb 5p": 61, "Fe 3d": 18, "Ru 4d": 13, "Sb 5s": 3, "the rest": 5}, "states_at_the_fermi_level_per_eV_per_atom_of_its_element": {"Fe 3d": 0.26, "Ru 4d": 0.19, "Sb 5s": 0.007, "Sb 5p": 0.14}}, "ground_state": {"method": "r²SCAN+rVV10", "program": "our DFT code", "energy_above_hull_meV_per_atom": 38, "magnetic_order": "antiferromagnetic"}, "notes_on_the_results": {"notes": ["Within 1.5 eV of the Fermi level the density of states, per eV and atom and averaged over about 0.1 eV, is highest (1.12) at −1.00 eV. Within 1.5 eV of the Fermi level it is lowest (0.13) at +0.10 eV.", "The remaining notes are on the crystal's structure and ground state.", "The ground state's bands, in r²SCAN+rVV10, touch or overlap only slightly, and that functional can close a real gap."]}, "run_times": {"this_property": ["Our DFT code, r²SCAN+rVV10 single point with density of states (32 atoms, 4×4×4 k-mesh, 7×7×7 k-mesh for the density of states, spin-polarised): 5.7 min on 16 vCPUs (AMD EPYC)."]}}